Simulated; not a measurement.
{"formula": "Sc4SiSb", "space_group": "C2/c", "property": "orbital make-up of the electronic states", "method": {"name": "r²SCAN, with Löwdin's projections of the states", "program": "our DFT code", "known_error": "In our tests on 61 crystals, our DFT code and VASP agreed within 0.05 eV on a centre and 1 point on a share nine times in ten, but another choice of orbitals often changes a share by 10 to 60% of itself, and typically moves a centre by 0.1 eV, or by 0.3 for an early metal's d and 0.7 for a metal's p."}, "notes": ["Our DFT code projects the states on free atoms' orbitals, made orthogonal by Löwdin's method, and our own script averages over energy, so counts and shares are approximate.", "A shell's centre is the mean energy of the middle 80% of its filled states, over all its element's atoms, and its marks are the means around their 10% and 90% points. Its count includes its share of the bonds, so a formally empty shell has one too.", "Energies are from the Fermi level, and states are counted down to −17 eV. A shell may have gaps between its marks, so its centre is a mean and needn't be a level. Weight in a distant band can pull a mark far out, and the centre too.", "Densities of states are of both spins, and are converged to about 5%, except beside narrow peaks and in dips. Those at the Fermi level are averaged over about 0.1 eV, so beside a steep edge they take in its tail.", "The rest of the states lies in shells that aren't named, such as most elements' outer s, or in no orbital, as between the atoms. Most metals' empty p shells aren't projected on, so their neighbours' counts and shares take in part of that weight.", "The d shell of Sc is wide enough to take in part of the neighbours' states, so its weight in the filled states and at the Fermi level can be too high.", "These states are calculated without spin–orbit coupling, which would split Sb 5p."], "caution": "The crystal's structure or ground state is in some doubt; see the notes after the results.", "structure": {"cell": {"a": 8.081, "b": 12.568, "c": 5.586, "beta": 112.82}, "sites": [["Sc", "8f", 0.1058, 0.1809, 0.0639], ["Sc", "8f", 0.2077, 0.4157, 0.3451], ["Si", "4e", 0, 0.9991, 0.25], ["Sb", "4e", 0, 0.6196, 0.25]], "relaxed_in": "r²SCAN", "starting_structure": "a calculated one from the Alexandria database"}, "values": {"filled_shells": {"Sc 3d": {"electrons_per_atom": 1.9, "centre_eV": -1.5, "lower_mark_eV": -4.9, "upper_mark_eV": -0.2}, "Si 3p": {"electrons_per_atom": 3.2, "centre_eV": -2.93, "lower_mark_eV": -5.7, "upper_mark_eV": -1.5}, "Sb 5s": {"electrons_per_atom": 1.6, "centre_eV": -10.1, "lower_mark_eV": -10.6, "upper_mark_eV": -8.2}, "Sb 5p": {"electrons_per_atom": 4.0, "centre_eV": -3.4, "lower_mark_eV": -4.7, "upper_mark_eV": -2.0}}, "states_at_the_fermi_level_per_eV_per_atom": 0.76, "mean_states_per_eV_per_atom_in_ranges_from_the_fermi_level": {"−1.5 to 0 eV": 0.67, "−0.3 to 0 eV": 0.82, "0 to 0.3 eV": 0.77, "0 to 1.5 eV": 0.9}, "shares_at_the_fermi_level_percent": {"Sc 3d": 83, "Si 3p": 2, "Sb 5p": 2, "the rest": 12}, "states_at_the_fermi_level_per_eV_per_atom_of_its_element": {"Sc 3d": 0.95, "Si 3p": 0.11, "Sb 5s": 0.01, "Sb 5p": 0.095}}, "ground_state": {"method": "r²SCAN", "program": "our DFT code", "energy_above_hull_meV_per_atom": 111, "magnetic_order": "ferromagnetic", "kind_of_order_is_decided_in_this_method": false}, "notes_on_the_results": {"notes": ["Within 1.5 eV of the Fermi level the density of states, per eV and atom and averaged over about 0.1 eV, is highest (1.02) at +1.00 eV. Within 1.5 eV of the Fermi level it is lowest (0.17) at the lower end of that range.", "The remaining notes are on the crystal's structure and ground state.", "The magnetic order is undecided, since the lowest states are too close to rank with confidence. DFT often gives a metal weak moments that the real one lacks, so this one's may not be real."]}, "run_times": {"this_property": ["Our DFT code, r²SCAN single point with density of states (12 atoms, 252 k-points, 1,300-point k-mesh for the density of states, spin-polarised): 80 s on 16 vCPUs (AMD EPYC)."]}}